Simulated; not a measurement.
{"title": "The resistivity that dilute Zn adds to Rh", "method": "Plane-wave PAW DFT in our DFT code, at 570 eV with a Fermi–Dirac smearing of 0.1 eV. In a small cell of 64 sites, r²SCAN relaxed each defect from one or more shaken starts with no symmetry, and the lowest end was searched for lower electronic and magnetic states in each functional but LAK, which is run without spin, and only where r²SCAN finds no moment. A moment that gains under 0.01 eV is dropped. That form, and up to two within 0.2 eV of it, were then relaxed with their symmetry held in a large cell of 216 sites at the crystal's own lattice, which chose between them. The resistivity is that of a lone defect in the infinite metal, to all orders in the large cell's self-consistent potential (on 4×4×4 k-points), and is averaged over its equivalent sites and orientations. One at.% is one defect for each 100 of the crystal's atoms. PBEsol, RPBE and LAK take the same structure, scaled to their own volume of the crystal. It's the cold, dilute limit, with no phonons, clusters or Kondo effect, and with no spin–orbit coupling unless that is named.", "our tests": "In our r²SCAN tests on about ten symmetric defects in six good metals, a denser mesh or a smearing of 0.04 eV changed the resistivity by at most 2%, and a cell of half the size by at most 4% (or 5% for one very weak scatterer). On 28 impurities' places, about twice as many fresh starts of the same kinds found nothing lower by more than about 0.01 eV, but other kinds of start often did. The functionals' spread is no bound on the error. Where H, B, C, N, O, F, P, S, Cl or Ar stands for a host atom, it was also searched from farther off that site. That found a lower form or pair at about one site in five, as their records say. Other guests had that search only in a few roomy hosts. About 600 of the searched sites also had a wider search in VASP, which led to a still lower form or pair at about 4% of them, so some of the rest probably have one too.", "lab check": "This method passed its lab check on elemental metals. The main method differed from the measured residual resistivities of 67 solutes and vacancies, in 12 elemental metals, by 30% on average, where our limit for passing is 35%. The 6 vacancies were off by a factor of 1.6 on average (5 too high), and the 12 solutes in cobalt by a factor of 1.6 on average (11 too low). The worst was a magnetic solute, too low by a factor of 4.9 in r²SCAN, but within a quarter in three other functionals. The main method differed from 6 less certain values, among them Ru's only two, by a factor of 2.3 on average. We found no measurement for Rh, Ir or a compound.", "host": {"formula": "Rh", "structure": "fcc", "space group": "Fm-3m (225)", "a, b and c in r²SCAN, Å": [3.802, 3.802, 3.802]}, "defects": [{"defect": "Zn on the Rh site", "the added resistivity in the dilute limit, in µΩ·cm per at.%, as a mean over directions": {"r²SCAN": 3.05, "PBEsol": 3.09, "RPBE": 3.09, "LAK": 3.03}, "the methods' range, as % of their mean": 2, "that resistivity from the small cell, in r²SCAN": {"relaxed": 3.03, "with the host's atoms left on their sites": 3.03}, "the relaxed defect, in r²SCAN": {"nearest atoms' distances from it, Å (and those of their sites in the perfect crystal)": ["12 Rh at 2.69 (2.69)"], "largest move of a host atom, Å": 0.01, "swelling of the crystal at a fixed number of sites, Å³, from the stress": -0.3, "Bader charge, e": 0.52}, "search": {"starts": 1}}], "series": ["The resistivity of Zn in place of an atom in conductors for wiring", "The resistivity of foreign atoms on the Rh site of Rh"], "structures, in r²SCAN": {"crystal": {"primitive vectors, Å": [[0.0, 1.9011, 1.9011], [1.9011, 0.0, 1.9011], [1.9011, 1.9011, 0.0]], "atoms, Å": ["Rh 0 0 0"], "supercell, in primitive vectors": [[6, 0, 0], [0, 6, 0], [0, 0, 6]]}, "Zn on the Rh site": {"place in the crystal, Å": [0.0, 0.0, 0.0], "nearest atoms, from there": ["Zn 0 0 0", "Rh 1.902 1.902 0", "Rh -1.902 -1.902 0", "Rh 1.902 0 1.902", "Rh 0 -1.902 1.902", "Rh -1.902 0 -1.902", "Rh 0 1.902 -1.902", "Rh 0 1.902 1.902", "Rh -1.902 0 1.902", "Rh -1.902 1.902 0", "Rh 0 -1.902 -1.902", "Rh 1.902 0 -1.902", "Rh 1.902 -1.902 0", "Rh 0 0 3.792", "Rh 0 3.792 0", "Rh -3.792 0 0", "Rh 3.792 0 0", "Rh 0 -3.792 0", "Rh 0 0 -3.792"]}}, "run_times": ["r²SCAN relaxation of the perfect crystal in our DFT code (1 atoms): 4 s on 8 vCPUs (AMD EPYC).", "r²SCAN relaxations from several starts, without symmetry, in our DFT code (64 atoms): 888 s on 16 vCPUs (Intel Xeon).", "r²SCAN search for lower electronic states in our DFT code (64 atoms): 355 s on 16 vCPUs (AMD EPYC).", "PBEsol stresses of the perfect crystal, for its volume, in our DFT code (1 atoms): 6 s on 8 vCPUs (AMD EPYC).", "PBEsol search for lower electronic states in our DFT code (64 atoms): 190 s on 16 vCPUs (Intel Xeon).", "RPBE stresses of the perfect crystal, for its volume, in our DFT code (1 atoms): 6 s on 8 vCPUs (AMD EPYC).", "RPBE search for lower electronic states in our DFT code (64 atoms): 216 s on 16 vCPUs (Intel Xeon).", "r²SCAN relaxation in our DFT code (216 atoms): 83 s on 16 vCPUs (AMD EPYC).", "r²SCAN residual resistivity in our DFT code, 3 runs (64 to 216 atoms): 35 to 395 s each on 16 vCPUs (AMD EPYC).", "PBEsol residual resistivity in our DFT code (216 atoms): 310 s on 16 vCPUs (AMD EPYC).", "RPBE residual resistivity in our DFT code (216 atoms): 288 s on 16 vCPUs (AMD EPYC).", "LAK stresses of the perfect crystal, for its volume, in our DFT code (1 atoms): 7 s on 8 vCPUs (AMD EPYC).", "LAK residual resistivity in our DFT code (216 atoms): 764 s on 16 vCPUs (Intel Xeon).", "r²SCAN single point on the perfect supercell in our DFT code, 2 runs (64 to 216 atoms): 8 to 53 s each on 16 vCPUs (AMD EPYC).", "PBEsol single point on the perfect supercell in our DFT code (216 atoms): 42 s on 16 vCPUs (AMD EPYC).", "RPBE single point on the perfect supercell in our DFT code (216 atoms): 40 s on 16 vCPUs (AMD EPYC).", "r²SCAN stresses of the perfect crystal, for its volume, in our DFT code (1 atoms): 9 s on 8 vCPUs (AMD EPYC)."]}